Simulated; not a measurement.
{"title": "Infrared bands before and after a step. Si₂H₆(g) → Si₂H₅* + H*, at an adatom and the nearest rest atom (bare Si and bare Si) on Si(111)-2×2 with adatoms", "sort": "dissociative adsorption", "process": "epitaxy on Si from the vapour, or its doping, pretreatment or contamination", "equation": "Si₂H₆(g) → Si₂H₅* + H*", "surface": "Si(111)-2×2 with adatoms: one adatom over a second-layer atom (the T4 site) and one rest atom in each 2×2 unit, as a model of the clean face's larger reconstruction. It is clean. The site is an adatom and the nearest rest atom (Si and Si), which are bare. In the equation, * marks a group on the surface.", "molecules": ["disilane"], "series": [{"series": "dissociative adsorption, as the face changes (reaction: Si₂H₆(g) → Si₂H₅* + H*; crystal: Si; cover of the other sites: none)", "what_changes": "the face", "here": "(111)-2×2 with adatoms, at an adatom and the nearest rest atom (bare Si and bare Si)"}, {"series": "dissociative adsorption, as the reaction changes (crystal: Si; face: (111)-2×2 with adatoms; cover of the other sites: none; at an adatom and the nearest rest atom (bare Si and bare Si))", "what_changes": "the reaction", "here": "Si₂H₆(g) → Si₂H₅* + H*"}, {"series": "dissociative adsorption, as the crystal changes (reaction: Si₂H₆(g) → Si₂H₅* + H*; face: (111)-2×2 with adatoms; cover of the other sites: none; site: an adatom and the nearest rest atom)", "what_changes": "the crystal", "here": "Si, at an adatom and the nearest rest atom (bare Si and bare Si)"}], "method": {"structures": "The slab has 8 atomic layers, and was built at the bulk's r²SCAN+rVV10 lattice constants. Its lowest two layers are held, as is the underside's ending of H. The top's reconstruction and cover were chosen, and weren't tested against others. A learned potential (or in a few steps a rule) proposed the step's product, and r²SCAN+rVV10 in our DFT code relaxed it and the surface before the step. Lower forms may exist. The periodic cell is 13.31 by 13.31 Å at 60°, with about 10 Å of vacuum along z. For this record each method relaxed all but the 36 held atoms again, in that same cell, by our quasi-Newton optimiser on VASP's forces, to 0.015 eV/Å unless a doubt says otherwise.", "dft": "Plane-wave PAW DFT in VASP 6.6.1, with a cutoff of 520 eV, a 2×2 mesh of k-points shifted from Γ by 0.5 and 0.5 of a step, Gaussian smearing of 0.02 eV, a dipole correction, and no spin unless a note says so. A value is r²SCAN+rVV10's unless it names another method.", "vibrations": "Each method's force constants are from central differences of its forces, at ±0.03 Å, or ±0.015 Å for an H on C, N, O, F or another H. Only the atoms whose positions are listed move: the added and the reacting groups, some other groups whose bond to H the step stretches, shortens or turns, and some of the atoms that hold them. The others are held in place, and atoms that a translation of the slab relates share their constants.", "bands": "A band gathers nearby modes with one assignment, and gives their summed intensity and their mean wavenumber, weighted by the intensities of r²SCAN+rVV10's modes. Another method's modes, and those with every moving H replaced by D, are matched by overlap, and left out where that is poor. Modes under 300 cm⁻¹ aren't given, nor the slab's own, nor most that are dark because like groups move out of phase. A band's coupling is the kinetic energy that the held neighbours would have as free masses, as a share of its own. It's stated from 4%, where the band is less sure, and the band is left out from 8%, or from 30% for a ligand's own motion. Some that are given still lie among the slab's own phonons, and would mix with them.", "assignments": "Our code makes the assignments, by each bond's share of the potential energy and the bends' kinetic energies. Shares are rough for bends, and for bonds in a ring or a bridge, so a name with a share under half is unsure too. “On” lists a group's bonded neighbours, and a dash says nothing of a bond's order. Symmetric and antisymmetric compare a bridge's bonds to like atoms, and otherwise the like bonds of the atom that is named first. A force constant is the Cartesian one between the bond's two atoms, along the bond, and not a valence one.", "intensities": "An intensity is the usual double-harmonic one, per mole of cells, for only the named directions of the field. The normal one is from the slope of the whole cell's dipole, so it includes the slab's screening, and is that for a field in the vacuum. That slope is found from the forces in fields of ±0.1 V/Å. The in-plane one sums both directions, from PBEsol's Born charges by perturbation theory, with no dipole correction. These are rough on so few k-points, and what their sum misses zero by is taken off the slab's own heavy atoms. ", "anharmonicity": "“With anharmonicity” is an estimate for stretches of H, which takes each bond as a Morse oscillator whose exponent is from DFT's forces at ±0.06 Å, with one exponent for all of a carbon's H. It's rough for hydrogen-bonded groups."}, "known_errors": ["Against 31 measured bands of groups on semiconductors, r²SCAN+rVV10's wavenumbers (with anharmonicity for stretches of H, and otherwise harmonic) are a median 0.6% off, or 12 cm⁻¹, with 12 too high. 30 are within 6%, and the worst is 7% off. Of 23 differences of 20 cm⁻¹ or more between like bands, 23 have the right sign, and their median error is 30%. That passed our marks, which were a median of 2.5%, nine in ten within 6%, four signs in five, and differences to 50%.", "Intensities weren't checked on surfaces. In 21 measured bands of 8 small gases, r²SCAN+rVV10's are a median 18% off, and lie between 0.7 and 1.6 times the measured ones, which are themselves unsure by 10 to 20%.", "On 10 structures, letting one more shell of atoms move moved the bands above 1200 cm⁻¹ by a median of under 0.1% (at most 0.9%), and moved or split the lower ones by a median 0.7% (at most 7.4%). The former's intensities of over 10 km/mol changed by a median of under 1% (at most 87%).", "On 10 structures, a cutoff of 800 eV with finer grids (or on a metal a finer k-mesh and semicore shells) moved the bands above 1200 cm⁻¹ by a median 0.4% (at most 0.9%), and moved or split the lower ones by a median 0.2% (at most 2.1%). The former's intensities of over 10 km/mol changed by a median 3% (at most 25%).", "Wavenumbers are unscaled, and are for this one structure at rest, with its periodic images moving in phase. Overtones, Fermi resonances, line widths, temperature, other conformers and sites, and coupling to groups that are held are all left out."], "after_the_step": {"moving_atoms": "Si₄H₆", "modes_given": "18 of 30", "bands": [{"assignment": "antisymmetric Si–H stretch of SiH₃ on Si", "at": "Si112", "modes": 1, "harmonic_per_cm": {"r²SCAN+rVV10": 2211, "rev-vdW-DF2": 2143, "PBEsol": 2147}, "with_anharmonicity_per_cm": 2133, "harmonic_with_D_per_cm": 1597, "normal_intensity_km_per_mol": {"r²SCAN+rVV10": 43, "rev-vdW-DF2": 49, "PBEsol": 47}, "in_plane_intensity_km_per_mol": {"PBEsol": 27}, "bond_Å": {"r²SCAN+rVV10": 1.485, "rev-vdW-DF2": 1.497, "PBEsol": 1.501}, "force_constant_eV_per_Å2": 16.6}, {"assignment": "Si–H stretch of SiH₃ on Si", "at": "Si112", "modes": 1, "harmonic_per_cm": {"r²SCAN+rVV10": 2204, "rev-vdW-DF2": 2131}, "with_anharmonicity_per_cm": 2125, "harmonic_with_D_per_cm": 1591, "normal_intensity_km_per_mol": {"r²SCAN+rVV10": 19, "rev-vdW-DF2": 11}, "bond_Å": {"r²SCAN+rVV10": 1.486, "rev-vdW-DF2": 1.498, "PBEsol": 1.503}, "force_constant_eV_per_Å2": 16.5}, {"assignment": "symmetric Si–H stretch of SiH₃ on Si", "at": "Si112", "modes": 1, "harmonic_per_cm": {"r²SCAN+rVV10": 2192, "rev-vdW-DF2": 2117, "PBEsol": 2136}, "with_anharmonicity_per_cm": 2114, "harmonic_with_D_per_cm": 1561, "normal_intensity_km_per_mol": {"r²SCAN+rVV10": 0.0, "rev-vdW-DF2": 0.4, "PBEsol": 9.3}, "in_plane_intensity_km_per_mol": {"PBEsol": 73}, "bond_Å": {"r²SCAN+rVV10": 1.487, "rev-vdW-DF2": 1.499, "PBEsol": 1.5}, "force_constant_eV_per_Å2": 16.4}, {"assignment": "antisymmetric Si–H stretch of SiH₂ on two Si", "at": "Si113", "modes": 1, "harmonic_per_cm": {"r²SCAN+rVV10": 2178, "rev-vdW-DF2": 2106, "PBEsol": 2117}, "with_anharmonicity_per_cm": 2100, "harmonic_with_D_per_cm": 1573, "normal_intensity_km_per_mol": {"r²SCAN+rVV10": 0.8, "rev-vdW-DF2": 0.7, "PBEsol": 0.7}, "in_plane_intensity_km_per_mol": {"PBEsol": 120}, "bond_Å": {"r²SCAN+rVV10": 1.491, "rev-vdW-DF2": 1.503, "PBEsol": 1.504}, "force_constant_eV_per_Å2": 16.1}, {"assignment": "symmetric Si–H stretch of SiH₂ on two Si", "at": "Si113", "modes": 1, "harmonic_per_cm": {"r²SCAN+rVV10": 2167, "rev-vdW-DF2": 2093, "PBEsol": 2102}, "with_anharmonicity_per_cm": 2088, "harmonic_with_D_per_cm": 1550, "normal_intensity_km_per_mol": {"r²SCAN+rVV10": 2.7, "rev-vdW-DF2": 3.3, "PBEsol": 2.6}, "in_plane_intensity_km_per_mol": {"PBEsol": 68}, "bond_Å": {"r²SCAN+rVV10": 1.491, "rev-vdW-DF2": 1.503, "PBEsol": 1.505}, "force_constant_eV_per_Å2": 16.1}, {"assignment": "Si–H stretch of SiH on four Si", "at": "Si110", "modes": 1, "harmonic_per_cm": {"r²SCAN+rVV10": 2119, "rev-vdW-DF2": 2041, "PBEsol": 2054}, "with_anharmonicity_per_cm": 2035, "harmonic_with_D_per_cm": 1526, "normal_intensity_km_per_mol": {"r²SCAN+rVV10": 45, "rev-vdW-DF2": 45, "PBEsol": 38}, "in_plane_intensity_km_per_mol": {"PBEsol": 1.7}, "bond_Å": {"r²SCAN+rVV10": 1.497, "rev-vdW-DF2": 1.511, "PBEsol": 1.512}, "force_constant_eV_per_Å2": 15.9}, {"assignment": "antisymmetric deformation of SiH₃ on Si", "at": "Si112", "modes": 2, "harmonic_per_cm": {"r²SCAN+rVV10": 932, "rev-vdW-DF2": 900, "PBEsol": 871}, "range_per_cm": [929, 938], "harmonic_with_D_per_cm": 669, "normal_intensity_km_per_mol": {"r²SCAN+rVV10": 40, "rev-vdW-DF2": 38, "PBEsol": 40}, "in_plane_intensity_km_per_mol": {"PBEsol": 81}}, {"assignment": "scissor of SiH₂ on two Si", "at": "Si113", "modes": 1, "harmonic_per_cm": {"r²SCAN+rVV10": 909, "rev-vdW-DF2": 879, "PBEsol": 854}, "harmonic_with_D_per_cm": 659, "normal_intensity_km_per_mol": {"r²SCAN+rVV10": 4.5, "rev-vdW-DF2": 3.7, "PBEsol": 0.0}, "in_plane_intensity_km_per_mol": {"PBEsol": 7.8}}, {"assignment": "umbrella of SiH₃ on Si", "at": "Si112", "modes": 1, "harmonic_per_cm": {"r²SCAN+rVV10": 864, "rev-vdW-DF2": 837, "PBEsol": 807}, "harmonic_with_D_per_cm": 639, "normal_intensity_km_per_mol": {"r²SCAN+rVV10": 20, "rev-vdW-DF2": 16, "PBEsol": 16}, "in_plane_intensity_km_per_mol": {"PBEsol": 290}}, {"assignment": "wag of SiH₂ on two Si", "at": "Si113", "share_percent": 74, "modes": 1, "harmonic_per_cm": {"r²SCAN+rVV10": 692, "rev-vdW-DF2": 669, "PBEsol": 645}, "harmonic_with_D_per_cm": 536, "normal_intensity_km_per_mol": {"r²SCAN+rVV10": 37, "rev-vdW-DF2": 36, "PBEsol": 19}, "in_plane_intensity_km_per_mol": {"PBEsol": 99}}, {"assignment": "twist of SiH₂ on two Si", "at": "Si113", "share_percent": 62, "mixed_with": "rock of SiH₃ on Si (24%)", "modes": 1, "harmonic_per_cm": {"r²SCAN+rVV10": 672, "rev-vdW-DF2": 650, "PBEsol": 638}, "harmonic_with_D_per_cm": 493, "normal_intensity_km_per_mol": {"r²SCAN+rVV10": 4.0, "rev-vdW-DF2": 3.1, "PBEsol": 11}, "in_plane_intensity_km_per_mol": {"PBEsol": 26}}, {"assignment": "bend of SiH on four Si", "at": "Si110", "modes": 2, "harmonic_per_cm": {"r²SCAN+rVV10": 575, "rev-vdW-DF2": 543, "PBEsol": 539}, "harmonic_with_D_per_cm": 422, "normal_intensity_km_per_mol": {"r²SCAN+rVV10": 0.0, "rev-vdW-DF2": 0.0, "PBEsol": 0.0}, "in_plane_intensity_km_per_mol": {"PBEsol": 650}}, {"assignment": "rock of SiH₃ on Si", "at": "Si112", "share_percent": 56, "modes": 2, "harmonic_per_cm": {"r²SCAN+rVV10": 504, "rev-vdW-DF2": 488, "PBEsol": 473}, "range_per_cm": [501, 510], "normal_intensity_km_per_mol": {"r²SCAN+rVV10": 14, "rev-vdW-DF2": 13, "PBEsol": 12}, "in_plane_intensity_km_per_mol": {"PBEsol": 18}}, {"assignment": "Si–Si stretch of SiH₂ on two Si", "at": "Si113", "share_percent": 49, "mixed_with": "Si–Si stretch of SiH₃ on Si (38%)", "modes": 1, "harmonic_per_cm": {"r²SCAN+rVV10": 468, "rev-vdW-DF2": 453, "PBEsol": 457}, "normal_intensity_km_per_mol": {"r²SCAN+rVV10": 0.0, "rev-vdW-DF2": 0.1, "PBEsol": 1.3}, "in_plane_intensity_km_per_mol": {"PBEsol": 10}, "bond_Å": {"r²SCAN+rVV10": 2.348, "rev-vdW-DF2": 2.357, "PBEsol": 2.346}, "force_constant_eV_per_Å2": 8.4}, {"assignment": "Si–Si stretch of SiH₃ on Si", "at": "Si112", "share_percent": 54, "mixed_with": "Si–Si stretch of SiH₂ on two Si (22%); motion of the slab's own bonds (16%)", "modes": 1, "harmonic_per_cm": {"r²SCAN+rVV10": 400, "rev-vdW-DF2": 388, "PBEsol": 387}, "normal_intensity_km_per_mol": {"r²SCAN+rVV10": 0.7, "rev-vdW-DF2": 0.6, "PBEsol": 1.1}, "in_plane_intensity_km_per_mol": {"PBEsol": 2.1}, "bond_Å": {"r²SCAN+rVV10": 2.342, "rev-vdW-DF2": 2.353, "PBEsol": 2.341}, "force_constant_eV_per_Å2": 9.4}], "strongest_left_out_for_their_coupling": ["rock of SiH₂ on two Si"], "agreement": "rev-vdW-DF2's wavenumbers lie a mean 3.4% below r²SCAN+rVV10's, and it agrees on the order of 26 of 26 pairs of bands 20 to 200 cm⁻¹ apart. PBEsol's wavenumbers lie a mean 4.5% below r²SCAN+rVV10's, and it agrees on the order of 23 of 23 pairs of bands 20 to 200 cm⁻¹ apart.", "positions_Å": "Si3 5.55 1.93 16.52; Si110 9.98 1.92 17.81; Si112 3.62 1.46 19.94; Si113 5.61 2.07 18.87; H114 9.96 1.93 19.31; H115 5.91 3.49 19.21; H116 6.73 1.24 19.38; H117 3.54 -0.02 20.08; H118 3.57 2.08 21.29; H119 2.44 1.92 19.16"}, "difference_spectrum": {"about": "r²SCAN+rVV10's harmonic spectrum of the moving groups alone, after the step less before, for a field along the normal, with Gaussian lines 20 cm⁻¹ wide at half height. These are its largest peaks above 1000 cm⁻¹ that come from the bands given, each as the km/mol of one line of the same height. A band that only shifts makes a loss beside a gain, though one of the two can be too low or too weak to be listed. Gases aren't included. Nor are any groups that were held, whose intensities can change by as much or more, as an adsorbate screens or turns them.", "peaks": [{"per_cm": 2209, "gain": 57, "mostly": "antisymmetric Si–H stretch of SiH₃ on Si"}, {"per_cm": 2168, "gain": 3.1, "mostly": "symmetric Si–H stretch of SiH₂ on two Si"}, {"per_cm": 2119, "gain": 45, "mostly": "Si–H stretch of SiH on four Si"}]}, "notes": ["No bands were calculated before the step, where the reacting site has only bare atoms."], "run_times": ["r²SCAN+rVV10 relaxation in VASP, after a rough warm-up in PBEsol (119 atoms): 1,002 s on 32 vCPUs (AMD EPYC).", "r²SCAN+rVV10 force constants and dipole derivatives by finite differences in VASP, after a rough warm-up in PBEsol, 3 runs (119 atoms): 6,105 to 8,130 s each on 32 vCPUs (AMD EPYC, Intel Xeon).", "r²SCAN+rVV10 forces in two fields along the normal in VASP, after a rough warm-up in PBEsol (119 atoms): 1,679 s on 32 vCPUs (AMD EPYC).", "rev-vdW-DF2 relaxation in VASP, after a rough warm-up in PBEsol (119 atoms): 1,657 s on 16 vCPUs (AMD EPYC).", "rev-vdW-DF2 force constants and dipole derivatives by finite differences in VASP, after a rough warm-up in PBEsol, 2 runs (119 atoms): 8,661 to 10,558 s each on 16 vCPUs (AMD EPYC, Intel Xeon).", "rev-vdW-DF2 forces in two fields along the normal in VASP, after a rough warm-up in PBEsol (119 atoms): 1,383 s on 16 vCPUs (AMD EPYC).", "PBEsol relaxation in VASP, after a rough warm-up in PBEsol (119 atoms): 3,546 s on 16 vCPUs (AMD EPYC).", "PBEsol force constants and dipole derivatives by finite differences in VASP, after a rough warm-up in PBEsol, 2 runs (119 atoms): 2,931 to 5,144 s each on 16 vCPUs (AMD EPYC, Intel Xeon).", "PBEsol Born charges by perturbation theory in VASP, after a rough warm-up in PBEsol (119 atoms): 5,779 s on 16 vCPUs (AMD EPYC).", "PBEsol forces in two fields along the normal in VASP, after a rough warm-up in PBEsol (119 atoms): 1,114 s on 16 vCPUs (AMD EPYC)."]}